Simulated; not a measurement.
{"formula": "Rb4Ce3US8", "space_group": "R-3m", "property": "electric field gradients and quadrupole couplings", "method": {"name": "r²SCAN+rVV10", "program": "dft", "known_error": "In our tests on 74 crystals, none a known magnet or with a U, 83 quadrupole couplings lay typically 10% from the measured ones, but small ones can be far off, and in four salts with nearly degenerate d orbitals Fe's Mössbauer splittings were mostly 1.6 to 3 times too large."}, "notes": ["The gradients are for atoms at rest. Vzz is the tensor's principal value of largest size. A coupling is the size of eQVzz/h, for the isotope's tabulated quadrupole moment Q (Stone, IAEA, INDC(NDS)-0833, 2021). A site's number counts its element's sites in the structure's order.", "Spin–orbit coupling is left out, which can move the gradients at and beside Ce and U. In our tests it moved some heavy elements' by next to nothing, and Bi's in Bi₂Se₃ by over half.", "The gradients are those of the magnetic state, whose order, uneven filling of the orbitals or slight distortion can give a site a gradient or an asymmetry that the structure's symmetry forbids. Where it makes a site's atoms differ, the largest is given. An NQR line leaves out the hyperfine field of that order, which would split it.", "The remaining notes are on the crystal's structure and ground state.", "r²SCAN leaves the 4f electron of trivalent Ce at the Fermi level, which can make an insulator a metal. A partly filled 4f shell has several states in r²SCAN, and a calculation can end in one that is up to 0.1 eV per atom above the lowest.", "A partly filled 5f shell has several states in r²SCAN, and a calculation can end in one that is up to 0.1 eV per atom above the lowest, with another gap and another ranking of the magnetic orders.", "The ground state's moments on uranium are the spins alone, without the orbital moments that spin–orbit coupling brings. The real moments on uranium, and their order, may be quite different, or they may vanish.", "r²SCAN puts the filled 5f levels of uranium too high and the empty ones too low, so the real gap may be much wider than r²SCAN's.", "r²SCAN+rVV10 can choose the wrong magnetic order, or give one to a crystal that really has none."], "caution": "The crystal's structure or ground state is in some doubt; see the notes after the results.", "values": {"sites": {"Rb1": {"Vzz_1e21_V_per_m2": -4.89, "asymmetry": 0.0, "Vzz_axis": "along c", "isotope": "87Rb", "quadrupole_coupling_size_MHz": 15.8, "highest_NQR_line_MHz": 7.89}, "Rb2": {"Vzz_1e21_V_per_m2": -5.2, "asymmetry": 0.01, "Vzz_axis": "along c", "isotope": "87Rb", "quadrupole_coupling_size_MHz": 16.8, "highest_NQR_line_MHz": 8.39}, "Ce": {"Vzz_1e21_V_per_m2": null}, "U": {"Vzz_1e21_V_per_m2": null}, "S1": {"Vzz_1e21_V_per_m2": 0.35, "asymmetry": 0.0, "isotope": "33S", "quadrupole_coupling_size_MHz": 0.579, "highest_NQR_line_MHz": 0.29}, "S2": {"Vzz_1e21_V_per_m2": 0.21, "asymmetry": 0.68, "isotope": "33S", "quadrupole_coupling_size_MHz": 0.356, "highest_NQR_line_MHz": 0.191}}}, "structure": {"cell": {"a": 8.461, "c": 22.793}, "sites": [["Rb", "3a", 0, 0, 0], ["Rb", "9e", 0.5, 0, 0], ["Ce", "9d", 0.5, 0, 0.5], ["U", "3b", 0, 0, 0.5], ["S", "6c", 0, 0, 0.2332], ["S", "18h", 0.1651, 0.8349, 0.5662]], "relaxed_in": "r²SCAN+rVV10", "starting_structure": "a calculated one from the Alexandria database"}, "ground_state": {"method": "r²SCAN+rVV10", "program": "dft", "energy_above_hull_meV_per_atom": 0, "magnetic_order": "ferromagnetic", "kind_of_order_is_decided_in_this_method": false}, "notes_on_the_results": {"notes": ["In 10²¹ V/m², Vzz comes out as +5.33 (asymmetry 0.08) at Ce and +8.97 (asymmetry 0.00) at U. That isn't given as a value, since the f shell may be partly filled, and this calculation can't be relied on for which of its orbitals are filled.", "The remaining notes are on the crystal's structure and ground state.", "The magnetic order is undecided, since the lowest states are too close to rank with confidence.", "The gap depends on the order: in r²SCAN+rVV10 and on the same k-points, another state, with opposed spins and no net moment, has a gap that is 0.07 eV wider."]}, "run_times": {"this_property": ["r²SCAN+rVV10 single point with electric field gradients (16 atoms, 100 k-points, spin-polarised): 6.7 min on 16 vCPUs (Intel Xeon)."]}}